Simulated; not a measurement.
{"formula": "CuFeSe2", "space_group": "P-42m", "property": "relaxed structure and ground state", "method": {"name": "OFR2", "program": "VASP 6.6.1", "in_general": "The crystal is relaxed with density functional theory in VASP, a plane-wave PAW code, using OFR2, a meta-GGA functional that takes the density's Laplacian in place of the orbitals' kinetic energy, with spin. DFT starts from a learned potential's guess (PET-MAD or PET-OMat) where that lies near the starting structure, and from the starting structure too where the guess goes far. A few collinear magnetic orders are tried wherever a moment survives, and the relaxation keeps the starting symmetry unless such an order lowers it. All this is at 0 K, for perfectly ordered crystals, without zero-point energy, spin–orbit coupling, a Hubbard U or long-range dispersion forces. VASP gives the energies, forces and stresses, and our own optimiser moves the atoms and the cell, with the stress corrected for the finite cutoff. In our tests 14 of 17 magnets with up to four atoms gave a result, for 4 to 38 core-hours each, and most larger ones hadn't after three hours on 16 CPUs. Its stress missed its energy's slope by enough to move the volumes of elemental H, Mn and Fe by 4 to 5%, and its forces on Zr were noisy by up to 0.08 eV/Å. Two elements that it doesn't take here converged in it to energies that seem too low by over 0.1 eV per atom, and a compound could do the same.", "caveats": ["In our tests this functional took one or more elements, which it isn't run on, to energies that seem too low by over 0.1 eV per atom. A compound could do the same.", "X-rays barely tell Cu from Fe. Here Fe is on two sites in equal numbers, as Mössbauer spectra show. The structure was published in P-42c, but lies within 0.1 Å of one in P-42m with half the cell."]}, "structure": {"cell": {"a": 5.412, "c": 5.39}, "sites": [["Cu", "2e", 0.5, 0, 0], ["Fe", "1a", 0, 0, 0], ["Fe", "1c", 0, 0, 0.5], ["Se", "4n", 0.2519, 0.2519, 0.2616]], "relaxed_in": "OFR2", "starting_structure": "a guess, made by exchanging Cu and Fe in an entry of the Crystallography Open Database", "before_relaxation": {"space_group": "P-42c", "cell": {"a": 5.53, "c": 11.049}, "sites": [["Fe", "2a", 0, 0, 0.25], ["Fe", "2e", 0, 0, 0], ["Cu", "4m", 0, 0.5, 0.0001], ["Se", "8n", 0.2487, 0.2597, 0.1254]]}}, "values": {"volume_Å3_per_atom": 19.73, "density_g_per_cm3": 5.83, "formation_energy_eV_per_atom": -0.304, "band_gap_eV": 0.39, "least_direct_gap_eV": 0.61, "magnetic_order": "antiferromagnetic", "net_spin_moment_μB_per_formula_unit": 0.0, "largest_atomic_spin_moment_μB": 2.76}, "notes_on_the_results": {"notes": ["Relaxed CuFeSe₂: space group P-42m, 8 atoms in the primitive cell, 19.73 Å³ per atom, 5.83 g/cm³", "The crystal began in space group P-42c with 16 atoms in the primitive cell, and ended within 0.03 Å of this higher symmetry.", "Neighbours: Cu has 4 Se at 2.38 Å and 2 Fe at 2.71 Å [CuSe₄ tetrahedron]. Fe1 has 4 Se at 2.39 Å, 2 Fe at 2.69 Å and 4 Cu at 2.71 Å [FeSe₄ tetrahedron]. Fe2 has 4 Se at 2.32 Å and 2 Fe at 2.69 Å [FeSe₄ tetrahedron]. Se has 2 Fe at 2.32 and 2.39 Å and 2 Cu at 2.38 Å. The shortest Cu–Cu distance is 3.83 Å.", "DFT ends in this structure both from the starting structure and from a learned potential's guess.", "Formation energy: −0.304 eV per atom, from fcc Cu (space group Fm-3m), ferromagnetic bcc Fe (space group Im-3m) and trigonal Se (space group P3_121).", "Magnetism: antiferromagnetic, with no net moment. Spins are opposed in all of the Fe1–Fe2 pairs at 2.69 Å. The spins form alternating (112) layers, 2.2 Å apart. The moments within atomic spheres, whose radii are about 0.4 of each atom's shortest bond and so grow with it, are Fe2 ±2.76, Fe1 ±2.76 μB.", "This is the lowest state found from 12 collinear starts. On the structure relaxed from parallel spins, rougher runs with fewer k-points give the states these energies in meV per Fe, by the share of pairs that are opposed: all of Fe1–Fe2 at 2.69 Å, none of Fe2–Fe2 at 5.38 Å and half at 5.53 Å, −269; all of Fe1–Fe2 at 2.69 Å, none of Fe2–Fe2 at 5.38 Å and none at 5.53 Å, −264; this order (all of Fe1–Fe2 at 2.69 Å, none of Fe2–Fe2 at 5.38 Å and all at 5.53 Å), −262; parallel, 0. With each relaxed and with the full k-points, this state lies 293 meV per Fe below parallel spins. The order that is lowest in the list ends 28 meV per Fe above this one. The list leaves out further states, from −115 up. In the list, the state at 0 is a metal.", "Band gap (OFR2): 0.39 eV, indirect. The least direct gap is 0.61 eV. That is in the zone of the magnetic cell, which is twice as large as the crystal's primitive cell and folds its bands."]}, "run_times": {"this_calculation": ["The learned potential PET-OMat, first guess at the structure, which DFT may not use (16 atoms): 8 s on 4 vCPUs (Intel Xeon).", "VASP, OFR2 single point, 3 runs (16 atoms, light settings): from 5.3 min (64 k-points) to 8.8 min (16 k-points, spin-polarised) on 4 vCPUs (AMD EPYC), summing to 21 min.", "VASP, OFR2 single point, 14 runs (spin-polarised): from 3.9 min (16 atoms, 64 k-points, light settings) to 50 min (32 atoms, 32 k-points) on 16 vCPUs, summing to 5.3 h.", "The learned potential PET-OMat, finite-difference Hessian to precondition DFT's relaxation, 8 runs: from 7 s (16 atoms) to 12 s (32 atoms) on 4 vCPUs, summing to 77 s.", "VASP, OFR2 relaxation, 3 runs (16 atoms): from 21 min (64 k-points, 8 steps) to 5.6 h (32 k-points, spin-polarised, 6 steps) on 16 vCPUs (AMD EPYC), summing to 9.3 h.", "VASP, OFR2 relaxation, 3 runs (spin-polarised): from 6.3 h (16 atoms, 150 k-points, 6 steps) to 8.0 h (32 atoms, 3×3×3 k-mesh, 11 steps) on 32 vCPUs (AMD EPYC), summing to 21 h.", "VASP, OFR2 relaxation, with its SCF unconverged, 2 runs (16 atoms, spin-polarised): 52 min (32 k-points) and 2.6 h (36 k-points) on 16 vCPUs (AMD EPYC).", "VASP, OFR2 relaxation, with its SCF unconverged (16 atoms, 150 k-points, spin-polarised): 5.7 h on 32 vCPUs (AMD EPYC).", "VASP, check of an input that wasn't run, unfinished, 2 runs: 2 s each on 16 vCPUs.", "VASP, check of an input that wasn't run, unfinished: 2 s on 32 vCPUs (AMD EPYC).", "VASP, OFR2 relaxation, unfinished (32 atoms, 24 k-points, spin-polarised): 10 h on 32 vCPUs (AMD EPYC).", "VASP, OFR2 relaxation, unfinished (16 atoms, 36 k-points, spin-polarised): 6.0 h on 16 vCPUs (Intel Xeon).", "VASP, OFR2 single point with band energies (16 atoms, 72 k-points, bands at 79 k-points, spin-polarised): 21 min on 16 vCPUs (Intel Xeon).", "Together these used 1562 vCPU-hours."]}}